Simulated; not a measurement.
{"formula": "Ti4InBi", "space_group": "Cmmm", "property": "electric field gradients and quadrupole couplings", "method": {"name": "r²SCAN", "program": "dft", "known_error": "In our tests on 74 crystals, none a known magnet or with a U, 83 quadrupole couplings lay typically 10% from the measured ones, but small ones can be far off, and in four salts with nearly degenerate d orbitals Fe's Mössbauer splittings were mostly 1.6 to 3 times too large."}, "notes": ["The gradients are for atoms at rest. Vzz is the tensor's principal value of largest size. A coupling is the size of eQVzz/h, for the isotope's tabulated quadrupole moment Q (Stone, IAEA, INDC(NDS)-0833, 2021, and for Bi arXiv:2503.19488). A site's number counts its element's sites in the structure's order. The gradients are calculated with harder PAW data than usual, which can change the gradients at elements other than Bi by about a tenth.", "Spin–orbit coupling is left out, which can move the gradients at and beside In and Bi. In our tests it moved some heavy elements' by next to nothing, and Bi's in Bi₂Se₃ by over half.", "The gradients are those of the magnetic state, whose order, uneven filling of the orbitals or slight distortion can give a site a gradient or an asymmetry that the structure's symmetry forbids. Where it makes a site's atoms differ, the largest is given. An NQR line leaves out the hyperfine field of that order, which would split it."], "caution": "Some of these results are doubtful; see the notes after them.", "values": {"sites": {"Ti1": {"Vzz_1e21_V_per_m2": 1.16, "asymmetry": 0.17, "isotope": "49Ti", "quadrupole_coupling_size_MHz": 6.93, "highest_NQR_line_MHz": 1.48}, "Ti2": {"Vzz_1e21_V_per_m2": 0.43, "asymmetry": 0.92, "isotope": "49Ti", "quadrupole_coupling_size_MHz": 2.54, "highest_NQR_line_MHz": 0.496}, "In": {"Vzz_1e21_V_per_m2": -11.5, "asymmetry": 0.31, "isotope": "115In", "quadrupole_coupling_size_MHz": 214, "highest_NQR_line_MHz": 35.4}, "Bi": {"Vzz_1e21_V_per_m2": 7.59, "asymmetry": 0.74, "Vzz_axis": "along a", "isotope": "209Bi", "quadrupole_coupling_size_MHz": 77.5, "highest_NQR_line_MHz": 12.3}}}, "structure": {"cell": {"a": 4.989, "b": 9.339, "c": 4.883}, "sites": [["Ti", "4i", 0, 0.3244, 0], ["Ti", "4j", 0, 0.1719, 0.5], ["In", "2a", 0, 0, 0], ["Bi", "2c", 0.5, 0, 0.5]], "relaxed_in": "r²SCAN", "starting_structure": "a calculated one from the Open Quantum Materials Database"}, "ground_state": {"method": "r²SCAN", "program": "dft", "energy_above_hull_meV_per_atom": 57, "magnetic_order": "antiferromagnetic", "kind_of_order_is_decided_in_this_method": false}, "notes_on_the_results": {"notes": ["By Löwdin's projections, Bi's p orbital along the axis of Vzz holds 1.18 electrons, and the two across it 1.24 each on average. These counts move charge from anions to cations, so they compare only between sites with like neighbours, and to about 0.03 electron. In our tests an imbalance of under 0.2 electron followed the gradient poorly.", "At Ti1, Ti2 and In, a coarser mesh of k-points may change the gradient by up to a quarter, or by 0.04 × 10²¹ V/m² where it is small.", "Where the asymmetry is near 1, Vzz's sign and axis say little.", "The remaining notes are on the crystal's structure and ground state.", "The magnetic order is undecided, since the lowest states are too close to rank with confidence. DFT often gives a metal weak moments that the real one lacks, so this one's may not be real."]}, "run_times": {"this_property": ["r²SCAN single point with electric field gradients, 2 runs (6 atoms, spin-polarised, 800 eV cutoff): 2.5 min (1,760 k-points) and 3.9 min (3,456 k-points) on 16 vCPUs (AMD EPYC).", "r²SCAN single point (6 atoms, 864 k-points, spin-polarised): 52 s on 16 vCPUs (AMD EPYC).", "Together these used 1.9 vCPU-hours."]}}